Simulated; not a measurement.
{"formula": "FePt2Al4", "space_group": "R-3m", "property": "magnetocrystalline anisotropy and orbital moments", "method": {"name": "r²SCAN with spin–orbit coupling, in the projected form, by second variation, summed by tetrahedra", "program": "dft", "known_error": "On 20 ferromagnetic metals in our tests, given their measured structures and orders, it had the measured easy direction for 16 and the anisotropy constant within a factor of two for 10, but another order can reverse its sign. r²SCAN has no unique form for spins that can tilt. On 60 random magnets with small cells, in the DFT code but with smearing, older PAW data and coarser k-meshes, the spin–orbit part in its multicollinear form, which we trust less, differed from the projected form's by a median of 21%, and had the other sign for 6. In the projected form, second variation came within 10% of self-consistent runs for 56 of the 58 of those that had both."}, "notes": ["With so heavy an element, second variation can be a third off a self-consistent result.", "The anisotropy is for 0 K, and includes the dipolar energy. We haven't tested the orbital moments against measurements.", "The remaining notes are on the crystal's structure and ground state.", "r²SCAN puts the magnetic metals Cr, Fe and Co too low in energy beside many of their compounds, so one that has been made can seem unstable, most of all where that element is among its competing phases.", "A non-collinear magnetic order, of which none was calculated, may be lower.", "r²SCAN can give a metal moments that are too large, or that the real one lacks, and can choose the wrong order."], "caution": "The crystal's structure or ground state is in some doubt; see the notes after the results.", "values": {"anisotropy_constant_MJ_per_m3": 3.5, "anisotropy_energy_meV_per_magnetic_atom": 2.3, "easy_axis": "a", "hard_axis": "[0.50 1 −0.14]", "direction_is_clear_of_the_k_point_error": true, "orbital_moments_μB": {"spins along a": {"Fe": 0.08, "Pt": 0.005}, "spins along [0.50 1 0.23]": {"Fe": 0.073, "Pt": 0.004}}}, "structure": {"cell": {"a": 4.213, "c": 20.427}, "sites": [["Fe", "3a", 0, 0, 0], ["Pt", "6c", 0, 0, 0.252], ["Al", "6c", 0, 0, 0.1284], ["Al", "6c", 0, 0, 0.3795]], "relaxed_in": "r²SCAN", "starting_structure": "a guess, made by putting other elements into another crystal's structure, and relaxing or resizing it with learned potentials"}, "ground_state": {"method": "r²SCAN", "program": "dft", "energy_above_hull_meV_per_atom": 3, "magnetic_order": "antiferromagnetic"}, "notes_on_the_results": {"notes": ["In the calculated order, spins are opposed in 2/3 of the Fe–Fe pairs at 4.21 Å. The real crystal's pattern can be another.", "Spin–orbit coupling is added to the collinear state by second variation. In r²SCAN the spin moments within atomic spheres are Fe ±2.24 μB.", "The easiest direction is a. Spins along [0.50 1 0.23] cost 2.29 meV per magnetic atom more, and along [0.50 1 −0.14], the hardest, 6.12. The barrier between the first two is K = 3.50 MJ/m³, to within about 0.10 from the k-points and how they are summed. The order has less symmetry than the crystal, and this is for the domain whose spins are reversed by the shortest step along [110] and kept by that along a.", "In meV per magnetic atom, the energy along [0.50 1 0.23] less that along a is made of +2.21 from spin–orbit coupling in second variation with smearing, +0.06 from removing the smearing and +0.01 from the dipolar fields between the atoms (without a sample's shape). Half the change in each element's spin–orbit energy is Fe −0.33, Pt +2.26, Al +0.00. That splits what two elements cause together equally between them, and would add up to the first part if second order were exact.", "Orbital moments are means over a site's atoms, projected on orthogonalised (Löwdin) atomic orbitals, in second variation, and positive where parallel to the atom's spin.", "The dipolar part is summed over the spin density of the run without spin–orbit coupling. It leaves out each atom's field on itself, taking an atom to be all the points that lie nearest to it.", "In its projected form, r²SCAN sees the spin density only along the direction that is being tested, so a tilt of the spins away from that direction has no exchange field.", "The finest k-mesh has 6,075 points. The directions' energies are summed on it by tetrahedra, which have no smearing but converge more slowly with the k-mesh. The density, the spin and orbital moments and the elements' shares have a Gaussian smearing of 0.1 eV. The PAW data and the cutoff, of 627 eV, are the defaults of the DFT code.", "The remaining notes are on the crystal's structure and ground state.", "In its magnetic order, a distortion strains the crystal by up to 2.2% and shifts atoms by up to 0.07 Å, which is averaged out in the structure that is given."]}, "run_times": {"this_property": ["r²SCAN single point (14 atoms, 225 k-points, spin-polarised): 63 s on 8 vCPUs (Intel Xeon).", "NumPy and SciPy, dipolar sum over the spin density: 12 s on 8 vCPUs (Intel Xeon).", "r²SCAN single point with force-theorem magnetic anisotropy, continued from the converged state, 2 runs (14 atoms, 225 k-points, spin-polarised): 11 min (1,800-point k-mesh for the non-self-consistent bands) and 26 min (6,075-point k-mesh for the non-self-consistent bands) on 8 vCPUs (Intel Xeon).", "Together these used 5.2 vCPU-hours."]}}